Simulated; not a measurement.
{"material": "amorphous SiO₂/largely crystalline HfO₂ with an oxide layer of 50% Tl and 50% Y", "family": "dipole layers between amorphous silica and largely crystalline hafnia", "design": {"dopant": "Y", "codopant": "Tl", "share": 50}, "added_cations_1e14_per_cm2": {"Tl": 3.63, "Y": 3.63}, "method": "Learned potentials made this structure. NEP89 quenched the two films, and PET-MAD relaxed them, and then, with every mass set to 25 u, melted the middle of the stack at 5000 K, held it at 3200 K for 4.5 ps, cooled it to 1400 K in 9 ps and then to 100 K, and relaxed it. r²SCAN at 500 eV (PAW, Γ point, dipole correction) then relaxed it for up to 12 steps, towards 0.12 eV/Å. Atoms tagged 0 stayed where the potentials put them, and those tagged 2 moved as one body. The undoped stacks' and crystalline oxides' values were calculated beforehand in the DFT code, with the same PAW files. A threshold shift is the vacuum step of a blank, which is the same stack with a layer of HfO₂, less this stack's.", "check_against_measurements": "This method missed its check: for six elements, differences between mean shifts were 0.32 V off, where 0.25 was allowed and predicting no change gives 0.44. That supports a large change's direction, and not its size. The other quantities are unchecked. No measured shift was compared for Tl. Measured with Y alone, in other stacks: −0.14 V for 0.1 nm of its oxide, and −0.22 V for 0.7 nm (Zheng et al., IEEE Transactions on Electron Devices, 2022).", "limits": "There is no silicon channel, gate metal or fixed charge, and the layer was put at the interface by hand. The potentials have no explicit long-range electrostatics. PET-MAD's energies favour large dipoles more than r²SCAN's do, so it probably exaggerates differences between layers. The slab's free faces can set its gap. The melt's height is fixed by an assumed volume for each oxide, which the added thickness mostly repeats.", "note": "This is one small glass. Its step scatters from glass to glass by 0.6 to 1.2 V, depending on the layer, so only the mean of many is a prediction. A state's shares are as the DFT code divides it among the atoms, and another division would give other shares.", "zero_of_the_shifts": "The blank only adds HfO₂ to HfO₂, which should shift nothing, yet its vacuum step lies 0.26 ± 0.05 V from that of the stack with no layer, for an unknown cause. So the zero of these shifts is unsure by about that much, and those from the blank were mostly more negative than the measured ones.", "threshold_shift_of_all_cells_V": {"mean": -0.823, "standard_error": 0.08, "cells": 124, "mean_from_the_stack_with_no_layer": -0.56}, "r2SCAN": {"vacuum_step_hafnia_less_silica_eV": 0.451, "slab_gap_eV": 3.104, "highest_filled_state_shares": {"Si": 0.0, "O": 0.95, "Hf": 0.05, "Y": 0.0, "Tl": 0.0}, "lowest_empty_state_shares": {"Si": 0.37, "O": 0.6, "Hf": 0.0, "Y": 0.02, "Tl": 0.02}, "threshold_shift_V": -1.302, "largest_force_left_eV_per_angstrom": 0.066, "dopants": {"Tl": {"effective_coordination_number": 3.86, "oxygen_bond_angstrom": 2.68, "share_of_its_oxygens_on_Si": 0.6, "share_of_its_oxygens_on_Hf": 0.47}, "Y": {"effective_coordination_number": 4.81, "oxygen_bond_angstrom": 2.227, "share_of_its_oxygens_on_Si": 0.47, "share_of_its_oxygens_on_Hf": 0.53}}, "Si_O_Si_bridges": 41, "oxygens_on_one_Si": 13, "O_O_bonds": 0}, "structure_from_the_learned_potentials": {"cell_angstrom": [10.5, 10.5, 29.0], "elements": "Si O Si O O O O O O Si O O O O Si Si O Si O Si O O O O Si O Si Si O O Si O O Si Si Si O O O Si O Si O O O Si Si Si Si O O O O O O O O O O O Si Si O O Si O O Si O O O O O O O Hf Hf O O Hf O O O Hf O O Hf O Hf O O Hf O Hf O O Hf Hf O O Hf O O Hf O O O O Hf Hf Hf O O O O O Hf O Hf O O O O O O O O Hf Hf O O O Hf Hf Hf O O O O O O Hf Hf O Y O O O O Tl Tl Y O O Y Y O Tl O Tl", "tags": "0001010000110101000111100111100111110110010100100001100100011101111000111121211111212121212121111122121121212222111221222221121112212212122212221111111111111111", "positions_angstrom": [[9.522, 5.212, 6.329], [1.116, 10.161, 7.539], [8.882, 2.516, 6.322], [0.633, 8.366, 13.018], [2.77, 6.05, 5.496], [0.371, 3.29, 11.642], [8.828, 3.955, 5.545], [6.67, 3.954, 8.895], [2.35, 8.626, 5.614], [1.227, 9.735, 5.95], [2.374, 9.575, 14.767], [9.621, 5.397, 12.434], [7.623, 1.512, 6.055], [4.54, 8.228, 10.028], [9.323, 7.994, 6.268], [3.422, 4.426, 9.053], [2.025, 3.406, 5.234], [4.542, 7.228, 8.779], [2.175, 1.933, 7.284], [3.122, 0.388, 11.033], [8.466, 1.004, 10.548], [0.808, 1.879, 9.438], [2.646, 1.929, 11.352], [5.944, 7.46, 7.961], [6.15, 8.318, 6.581], [4.696, 0.057, 11.131], [1.858, 9.312, 16.34], [10.291, 8.003, 9.298], [2.693, 0.168, 9.459], [8.635, 5.38, 7.696], [1.447, 2.0, 5.827], [6.875, 9.422, 10.191], [6.248, 2.292, 10.834], [5.488, 9.126, 11.023], [9.416, 4.06, 11.591], [1.499, 2.803, 10.606], [1.71, 0.561, 5.106], [4.269, 3.087, 9.322], [6.218, 6.784, 17.841], [3.375, 7.465, 6.064], [9.518, 6.581, 5.486], [7.512, 1.719, 11.704], [7.717, 8.217, 6.161], [4.284, 5.746, 9.407], [3.365, 7.484, 7.69], [2.111, 4.739, 6.21], [2.138, 8.875, 13.316], [8.258, 4.146, 8.671], [6.875, 0.624, 7.221], [3.033, 4.495, 7.505], [9.944, 7.774, 7.774], [5.82, 8.38, 12.385], [9.02, 4.38, 10.059], [5.924, 9.937, 6.673], [8.842, 2.826, 7.92], [2.404, 9.981, 12.134], [4.935, 7.755, 5.609], [0.576, 4.932, 6.708], [10.242, 9.147, 5.58], [0.701, 7.104, 10.138], [8.184, 10.182, 9.677], [5.81, 2.665, 9.341], [5.98, 1.523, 8.213], [9.489, 9.211, 9.927], [7.157, 7.61, 16.73], [8.345, 3.039, 12.241], [6.32, 8.087, 15.444], [1.67, 0.915, 8.437], [10.326, 1.927, 5.95], [8.086, 10.448, 8.066], [2.133, 4.218, 10.041], [8.383, 6.556, 16.515], [7.658, 8.95, 17.477], [9.977, 10.372, 19.001], [1.366, 4.652, 23.889], [0.587, 3.463, 17.178], [8.371, 6.097, 22.359], [1.767, 8.72, 19.812], [4.652, 8.681, 19.435], [10.103, 8.664, 20.019], [4.288, 5.695, 15.715], [2.094, 3.757, 16.015], [6.614, 2.261, 21.883], [10.152, 1.9, 19.688], [1.36, 2.208, 23.826], [8.083, 8.876, 20.206], [3.115, 3.504, 23.465], [1.803, 5.825, 20.241], [6.616, 3.511, 23.47], [8.237, 0.894, 15.692], [4.869, 9.902, 23.886], [3.041, 4.245, 19.762], [10.113, 7.504, 21.868], [3.155, 7.286, 19.562], [8.006, 6.159, 20.12], [9.32, 3.664, 15.739], [9.133, 10.337, 17.182], [7.735, 2.68, 16.63], [6.619, 10.231, 22.072], [8.372, 9.909, 23.884], [6.399, 2.209, 19.694], [3.119, 4.975, 22.074], [4.798, 6.2, 20.306], [6.566, 7.729, 19.821], [10.116, 10.23, 22.062], [9.881, 3.876, 19.107], [3.114, 2.254, 21.878], [1.34, 0.986, 20.336], [4.869, 0.845, 22.363], [10.119, 8.758, 23.452], [1.367, 0.842, 22.351], [10.108, 2.258, 21.872], [4.93, 3.608, 19.058], [9.971, 7.347, 18.695], [9.794, 1.84, 17.575], [8.367, 2.216, 23.835], [4.869, 6.093, 22.362], [7.371, 4.264, 18.003], [3.12, 8.756, 23.456], [6.629, 7.509, 21.877], [3.123, 7.502, 21.873], [3.121, 10.227, 22.065], [4.863, 4.654, 23.894], [6.947, 1.4, 17.992], [0.237, 9.642, 16.279], [1.369, 7.461, 23.821], [4.954, 1.003, 20.209], [2.169, 5.807, 16.075], [9.055, 5.584, 18.47], [8.379, 7.465, 23.834], [6.618, 4.982, 22.08], [5.929, 3.381, 16.09], [8.367, 0.849, 22.357], [1.368, 6.088, 22.355], [5.346, 4.871, 17.394], [4.862, 2.211, 23.839], [0.96, 5.902, 14.489], [4.874, 7.462, 23.832], [8.368, 4.659, 23.89], [10.118, 4.975, 22.07], [3.385, 5.536, 18.185], [6.624, 8.759, 23.462], [10.114, 3.505, 23.461], [1.37, 9.902, 23.876], [3.075, 10.499, 19.409], [1.837, 3.062, 18.814], [0.415, 5.41, 17.214], [7.146, 0.803, 12.915], [2.659, 10.345, 17.294], [10.205, 1.322, 14.171], [5.325, 3.565, 13.779], [5.276, 6.902, 14.003], [2.22, 7.778, 16.755], [6.942, 5.559, 13.996], [1.148, 6.428, 12.392], [9.036, 5.527, 14.661], [8.288, 1.498, 20.289], [5.31, 0.092, 16.064], [3.069, 7.522, 13.152], [8.072, 9.163, 13.461]]}, "structure_after_r2SCAN": {"cell_angstrom": [10.5, 10.5, 29.0], "elements": "Si O Si O O O O O O Si O O O O Si Si O Si O Si O O O O Si O Si Si O O Si O O Si Si Si O O O Si O Si O O O Si Si Si Si O O O O O O O O O O O Si Si O O Si O O Si O O O O O O O Hf Hf O O Hf O O O Hf O O Hf O Hf O O Hf O Hf O O Hf Hf O O Hf O O Hf O O O O Hf Hf Hf O O O O O Hf O Hf O O O O O O O O Hf Hf O O O Hf Hf Hf O O O O O O Hf Hf O Y O O O O Tl Tl Y O O Y Y O Tl O Tl", "tags": "0001010000110101000111100111100111110110010100100001100100011101111000111121211111212121212121111122121121212222111221222221121112212212122212221111111111111111", "positions_angstrom": [[9.522, 5.212, 6.329], [1.116, 10.161, 7.539], [8.882, 2.516, 6.322], [0.395, 8.491, 12.813], [2.77, 6.05, 5.496], [0.326, 3.383, 11.617], [8.828, 3.955, 5.545], [6.67, 3.954, 8.895], [2.35, 8.626, 5.614], [1.227, 9.735, 5.95], [2.012, 9.392, 14.834], [9.382, 5.389, 12.463], [7.623, 1.512, 6.055], [4.484, 8.271, 9.981], [9.323, 7.994, 6.268], [3.415, 4.433, 9.055], [2.025, 3.406, 5.234], [4.542, 7.228, 8.779], [2.175, 1.933, 7.284], [3.038, 0.436, 11.092], [8.461, 1.02, 10.479], [0.789, 1.912, 9.404], [2.587, 1.994, 11.339], [5.944, 7.46, 7.961], [6.15, 8.318, 6.581], [4.606, 0.082, 11.152], [1.399, 9.326, 16.385], [10.199, 7.939, 9.322], [2.621, 0.161, 9.514], [8.635, 5.38, 7.696], [1.447, 2.0, 5.827], [6.786, 9.48, 10.162], [6.214, 2.262, 10.819], [5.408, 9.166, 11.002], [9.324, 4.059, 11.603], [1.442, 2.855, 10.581], [1.71, 0.561, 5.106], [4.26, 3.094, 9.308], [5.643, 6.938, 17.74], [3.375, 7.465, 6.064], [9.518, 6.581, 5.486], [7.484, 1.666, 11.654], [7.717, 8.217, 6.161], [4.292, 5.748, 9.406], [3.365, 7.484, 7.69], [2.111, 4.739, 6.21], [1.874, 8.919, 13.284], [8.258, 4.146, 8.671], [6.875, 0.624, 7.221], [3.033, 4.495, 7.505], [9.944, 7.774, 7.774], [5.698, 8.376, 12.338], [8.989, 4.391, 10.06], [5.924, 9.937, 6.673], [8.842, 2.826, 7.92], [2.326, 10.12, 12.265], [4.935, 7.755, 5.609], [0.576, 4.932, 6.708], [10.242, 9.147, 5.58], [0.576, 6.991, 10.135], [8.139, 10.171, 9.675], [5.798, 2.67, 9.335], [5.98, 1.523, 8.213], [9.382, 9.133, 9.942], [6.617, 7.74, 16.647], [8.297, 2.979, 12.219], [5.785, 8.164, 15.34], [1.67, 0.915, 8.437], [10.326, 1.927, 5.95], [8.086, 10.448, 8.066], [2.105, 4.242, 9.999], [7.844, 6.692, 16.448], [7.125, 9.13, 17.281], [9.249, 10.48, 18.93], [0.654, 4.778, 23.806], [0.06, 3.572, 17.183], [7.659, 6.223, 22.275], [1.048, 8.851, 19.719], [3.949, 8.765, 19.358], [9.384, 8.777, 19.957], [3.798, 5.776, 15.584], [1.558, 3.873, 15.97], [5.902, 2.388, 21.8], [9.443, 1.989, 19.619], [0.647, 2.335, 23.743], [7.345, 8.955, 20.059], [2.403, 3.631, 23.382], [1.168, 5.952, 20.087], [5.904, 3.638, 23.386], [7.743, 1.012, 15.595], [4.157, 10.029, 23.802], [2.51, 4.433, 19.732], [9.401, 7.63, 21.784], [2.399, 7.431, 19.284], [7.344, 6.239, 20.028], [8.834, 3.732, 15.637], [8.66, 10.416, 17.043], [7.204, 2.783, 16.526], [5.907, 10.357, 21.989], [7.66, 10.035, 23.8], [5.726, 2.27, 19.626], [2.407, 5.102, 21.99], [4.034, 6.258, 20.192], [5.832, 7.802, 19.747], [9.404, 10.357, 21.978], [9.25, 3.958, 19.0], [2.402, 2.38, 21.794], [0.626, 1.107, 20.247], [4.157, 0.972, 22.28], [9.407, 8.884, 23.368], [0.655, 0.969, 22.267], [9.396, 2.384, 21.788], [4.406, 3.734, 18.953], [9.332, 7.483, 18.61], [9.295, 1.923, 17.47], [7.655, 2.342, 23.752], [4.157, 6.22, 22.279], [6.83, 4.463, 17.764], [2.408, 8.883, 23.372], [5.917, 7.636, 21.793], [2.411, 7.629, 21.79], [2.409, 10.353, 21.982], [4.151, 4.781, 23.81], [6.37, 1.573, 17.9], [-0.212, 9.636, 16.227], [0.656, 7.587, 23.738], [4.268, 1.097, 20.115], [1.716, 5.87, 16.092], [8.455, 5.709, 18.405], [7.667, 7.592, 23.75], [5.906, 5.108, 21.996], [5.363, 3.419, 15.98], [7.655, 0.976, 22.274], [0.656, 6.215, 22.271], [4.822, 4.954, 17.277], [4.15, 2.338, 23.756], [0.547, 6.157, 14.504], [4.162, 7.588, 23.748], [7.656, 4.786, 23.807], [9.406, 5.102, 21.986], [2.824, 5.592, 18.03], [5.912, 8.885, 23.378], [9.402, 3.632, 23.378], [0.658, 10.029, 23.793], [2.384, 10.627, 19.401], [1.322, 3.221, 18.776], [-0.153, 5.523, 17.132], [7.142, 0.674, 12.8], [2.135, 10.462, 17.255], [9.802, 1.542, 14.224], [4.883, 3.691, 13.696], [4.907, 6.937, 13.881], [1.766, 7.847, 17.04], [6.57, 5.575, 13.96], [0.866, 6.483, 12.414], [8.664, 5.648, 14.679], [7.594, 1.584, 20.223], [4.762, 0.186, 16.153], [2.788, 7.564, 13.039], [7.839, 9.104, 13.621]]}, "run_times": ["melt and quench of 2 cells with the learned potential PET-MAD, 64 runs (160 atoms): 2,143 to 5,660 s each on 4 vCPUs (AMD EPYC, Intel Xeon).", "r²SCAN relaxation, 124 runs (160 atoms): 97 to 1,588 s each on 16 vCPUs (AMD EPYC, Intel Xeon).", "HSE06 single point, 4 runs (160 atoms): 531 to 1,010 s each on 16 vCPUs (AMD EPYC, Intel Xeon)."]}